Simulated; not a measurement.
{"formula": "Y0.733Sr0.267Ge", "space_group": "Cmcm", "property": "random alloy", "of": {"alloy": "Y1-xSrxGe", "x": 0.267}, "method": {"name": "r²SCAN on a special quasirandom cell of 60 atoms, at 0 K and without the entropy of mixing", "program": "The DFT code, and icet 4.0 for the arrangement", "known_error": "We have no test on such alloys, and in our tests on eight alloys of two metals, the mixing energy missed the measured or fitted one by 17 meV per atom on average, and by 48 in Cu–Au."}, "notes": ["Neither end member was found to have moments, and the cell was calculated without spin.", "The formation energy is relative to hcp Y (ferromagnetic in r²SCAN, unlike the real metal; the moments lower that metal by about 40 meV per Y atom), fcc Sr (ferromagnetic in r²SCAN, unlike the real metal; the moments lower that metal by about 8 meV per Sr atom) and diamond Ge."], "structure": {"cell": {"a": 4.412, "b": 10.912, "c": 4.005}, "sites": [[{"Y": 0.733, "Sr": 0.267}, "4c", 0, 0.1383, 0.25], ["Ge", "4c", 0, 0.4185, 0.25]], "relaxed_in": "r²SCAN", "starting_structure": "one between the relaxed YGe and SrGe, both begun in the structure of YGe, which is a calculated one from the Materials Project"}, "values": {"mixing_energy_meV_per_atom": 60.4, "interaction_parameter_eV_per_shared_site": 0.617, "formation_energy_eV_per_atom": -0.849, "density_g_per_cm3": 5.55, "volume_Å3_per_atom": 24.1, "volume_above_vegards_law_percent": -0.7}, "ground_state": {"method": "r²SCAN", "program": "dft", "energy_above_hull_meV_per_atom": 60}, "notes_on_the_results": {"notes": ["The mixing energy takes the end members on the cell's own k-points, and would be 60.7 meV per atom with them on their usual meshes. In our tests on small cells of metals, the k-points left errors of up to 4 meV per atom in the mixing energy.", "The structure is the supercell's average, in YGe's symmetry, and the atoms lie up to 0.21 Å from its sites. A learned potential took the relaxation's first steps, and DFT finished it."]}, "run_times": {"this_property": ["r²SCAN single point, 10 runs: from 5 s (4 atoms, 120 k-points, spin-polarised) to 14 s (4 atoms, 420 k-points, spin-polarised, light settings) on 4 vCPUs (AMD EPYC), summing to 90 s.", "r²SCAN single point, 3 runs: from 5 s (8 atoms, 256 k-points, spin-polarised, light settings) to 13 s (4 atoms, 1,200 k-points) on 16 vCPUs (AMD EPYC), summing to 24 s.", "r²SCAN relaxation (4 atoms, 400 k-points, 5 steps): 10 s on 4 vCPUs (AMD EPYC).", "r²SCAN relaxation (4 atoms, 2,304 k-points, 5 steps): 13 s on 16 vCPUs (AMD EPYC).", "r²SCAN single point with band energies (4 atoms, 480 k-points, bands at 401 k-points): 10 s on 4 vCPUs (AMD EPYC).", "The learned potential PET-MAD, first guess at the structure, which DFT may not use (4 atoms): 15 s on 4 vCPUs (AMD EPYC).", "r²SCAN single point, 4 runs (4 atoms): from 6 s (270 k-points, light settings) to 9 s (270 k-points, spin-polarised, light settings) on 4 vCPUs (AMD EPYC), summing to 33 s.", "r²SCAN single point, 2 runs: 19 s (4 atoms, 1,200 k-points) and 3.8 min (60 atoms, 80 k-points) on 16 vCPUs (AMD EPYC).", "r²SCAN relaxation, 3 runs (4 atoms): from 8 s (144 k-points, 2 steps) to 17 s (336 k-points, 5 steps) on 4 vCPUs (AMD EPYC), summing to 37 s.", "r²SCAN relaxation, 2 runs (5 steps): 16 s (4 atoms, 1,920 k-points) and 3.0 min (60 atoms, 36 k-points) on 16 vCPUs (AMD EPYC).", "r²SCAN single point with band energies, 3 runs (4 atoms, 384 k-points): from 8 s (bands at 31 k-points) to 16 s (bands at 304 k-points) on 4 vCPUs (AMD EPYC), summing to 33 s.", "r²SCAN single point with band energies (4 atoms, 384 k-points, bands at 1,075 k-points): 11 s on 16 vCPUs (AMD EPYC).", "The learned potential PET-MAD, relaxations of the shaken end members, with the choice of their supercell (60 atoms): 36 s on 4 vCPUs (AMD EPYC).", "icet and the learned potential PET-MAD, search for a special quasirandom structure, and its relaxation to start DFT from (60 atoms): 38 s on 4 vCPUs (AMD EPYC).", "Together these used 2.5 vCPU-hours.", "Its runs, timed or not, include those on its pure end members."]}}